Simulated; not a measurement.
{"formula": "ZnS", "space_group": "P3m1", "property": "spin–orbit splittings at the band edges", "method": {"name": "r²SCAN with spin–orbit coupling", "program": "dft", "known_error": "In our tests on 11 semiconductors with no atom heavier than tellurium, r²SCAN's split-off energies were typically 5% under the measured ones (in Carrier and Wei, arXiv:cond-mat/0403409), while its gaps are usually too narrow, and its spin splittings have had only one test against measurement (Sakano et al., arXiv:1205.3005)."}, "notes": ["The bands, and so the gap, were made self-consistent with spin–orbit coupling, with no atom moved.", "The remaining notes are on the crystal's structure and ground state.", "The gap in r²SCAN is typically 20 to 30% too narrow, by our tests."], "structure": {"cell": {"a": 3.81, "c": 62.288}, "sites": [["Zn", "1a", 0, 0, 0], ["Zn", "1a", 0, 0, 0.1001], ["Zn", "1a", 0, 0, 0.2001], ["Zn", "1a", 0, 0, 0.3002], ["Zn", "1a", 0, 0, 0.5001], ["Zn", "1a", 0, 0, 0.6501], ["Zn", "1a", 0, 0, 0.8], ["Zn", "1b", "1/3", "2/3", 0.1501], ["Zn", "1b", "1/3", "2/3", 0.3501], ["Zn", "1b", "1/3", "2/3", 0.4502], ["Zn", "1b", "1/3", "2/3", 0.6001], ["Zn", "1b", "1/3", "2/3", 0.7001], ["Zn", "1b", "1/3", "2/3", 0.85], ["Zn", "1b", "1/3", "2/3", 0.9501], ["Zn", "1c", "2/3", "1/3", 0.05], ["Zn", "1c", "2/3", "1/3", 0.2501], ["Zn", "1c", "2/3", "1/3", 0.4002], ["Zn", "1c", "2/3", "1/3", 0.5501], ["Zn", "1c", "2/3", "1/3", 0.7501], ["Zn", "1c", "2/3", "1/3", 0.9], ["S", "1a", 0, 0, 0.0375], ["S", "1a", 0, 0, 0.1375], ["S", "1a", 0, 0, 0.2376], ["S", "1a", 0, 0, 0.3376], ["S", "1a", 0, 0, 0.5376], ["S", "1a", 0, 0, 0.6876], ["S", "1a", 0, 0, 0.8375], ["S", "1b", "1/3", "2/3", 0.1876], ["S", "1b", "1/3", "2/3", 0.3876], ["S", "1b", "1/3", "2/3", 0.4876], ["S", "1b", "1/3", "2/3", 0.6375], ["S", "1b", "1/3", "2/3", 0.7376], ["S", "1b", "1/3", "2/3", 0.8875], ["S", "1b", "1/3", "2/3", 0.9875], ["S", "1c", "2/3", "1/3", 0.0876], ["S", "1c", "2/3", "1/3", 0.2877], ["S", "1c", "2/3", "1/3", 0.4377], ["S", "1c", "2/3", "1/3", 0.5876], ["S", "1c", "2/3", "1/3", 0.7875], ["S", "1c", "2/3", "1/3", 0.9375]], "relaxed_in": "r²SCAN", "starting_structure": "a calculated one from the Materials Project"}, "values": {"r²SCAN_gap_without_the_coupling_eV": 2.72, "r²SCAN_gap_with_the_coupling_eV": 2.7, "valence_top_at": "Γ", "conduction_bottom_at": "Γ", "valence_spin_splitting_meV": 0, "valence_spin_splitting_coefficient_α_eV_Å": "under 0.05", "conduction_spin_splitting_meV": 0, "conduction_spin_splitting_coefficient_α_eV_Å": "under 0.05"}, "measured": ["Measured on ZnS (phase not stated): band gap 3.68 eV (300 K, direct).", "Measured on ZnS (sphalerite, F-43m): band gap 3.8 eV (p-type).", "Measured on ZnS (β (cubic)): band gap 3.6 eV (direct)."], "ground_state": {"method": "r²SCAN", "program": "dft", "energy_above_hull_meV_per_atom": 0, "magnetic_order": "none"}, "notes_on_the_results": {"notes": ["Without the coupling, the conduction edge at Γ has three levels within 192 meV. With it, the second pair of levels there lies 183 meV higher than the first, and the third 192 meV higher. The closest fit to one threefold level has a split-off energy of under 1 meV. That doesn't count as a value, since unrelated levels can fit so small an energy by chance.", "Without the coupling, the valence edge isn't a threefold level that lies clear of the other bands, so it gets no split-off energy.", "Spins at the valence edge: the band's two branches lie within 1 meV of each other. Near Γ they have no splitting that is linear in k, or one with a coefficient under 0.05 eV Å.", "Spins at the conduction edge: the band's two branches lie within 1 meV of each other. Near Γ they have no splitting that is linear in k, or one with a coefficient under 0.05 eV Å."]}, "run_times": {"this_property": ["r²SCAN+SOC single point with band energies (40 atoms, 36 k-points, with a search for the band edges over many further k-points): 3.7 min on 16 vCPUs (AMD EPYC)."]}}